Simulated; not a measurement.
{"formula": "Bi3SbS6", "space_group": "P2_1/m", "property": "band gap under pressure", "method": {"name": "r²SCAN+rVV10, from cells of slightly less and more volume with the shape and atoms relaxed, at 0 K", "program": "dft", "known_error": "In our tests of r²SCAN on nine mostly stiff crystals without moments, the gap's dE/d ln V was on average 1.0 eV from the measured one and its dE/dP 7 meV per GPa, though a soft crystal's error per GPa can be many times that."}, "notes": ["Its molecules, chains or layers are only weakly bound to one another, so the modulus, and any slope per GPa, is rough.", "The slopes leave out spin–orbit coupling, which can change them.", "The remaining notes are on the crystal's structure and ground state.", "Without spin–orbit coupling, the gap in r²SCAN+rVV10 of a compound of Pb, Bi or Po can be far wider than the real one, as it is in PbTe and Bi₂Te₃.", "With spin–orbit coupling a gap in r²SCAN+rVV10 is usually too narrow, so it needn't be nearer the real one than the gap without."], "caution": "Some of these results are doubtful; see the notes after them.", "structure": {"cell": {"a": 11.704, "b": 3.963, "c": 11.736, "beta": 107.53}, "sites": [["Bi", "2e", 0.0379, 0.25, 0.335], ["Bi", "2e", 0.4245, 0.25, 0.8485], ["Bi", "2e", 0.6555, 0.25, 0.571], ["Sb", "2e", 0.8138, 0.25, 0.0152], ["S", "2e", 0.0436, 0.25, 0.8898], ["S", "2e", 0.2293, 0.25, 0.2636], ["S", "2e", 0.3933, 0.25, 0.0678], ["S", "2e", 0.4298, 0.25, 0.6042], ["S", "2e", 0.7494, 0.25, 0.2005], ["S", "2e", 0.8746, 0.25, 0.5114]], "relaxed_in": "r²SCAN+rVV10", "starting_structure": "a calculated one from the Alexandria database"}, "values": {"gap_slope_with_pressure_meV_per_GPa": 20.5, "gap_slope_with_log_volume_eV": -0.66, "least_direct_gap_slope_with_log_volume_eV": -0.11, "hydrostatic_bulk_modulus_GPa": 32.4}, "ground_state": {"method": "r²SCAN+rVV10", "program": "dft", "energy_above_hull_meV_per_atom": 32, "band_gap_eV": 1.2, "band_gap_with_spin_orbit_eV": 0.9, "magnetic_order": "none"}, "notes_on_the_results": {"notes": ["With 2% less and more volume (steps of 0.02 in ln V), and the shape and atoms relaxed, the pressure changes by +0.70 and −0.59 GPa, which is a bulk modulus of 32.4 GPa. Each 1% of volume changes a by 0.30%, b by 0.17% and c by 0.52%, and the angles too.", "The r²SCAN+rVV10 gap changes by +12 meV when squeezed and by −14 meV when stretched, so dE/d ln V is −0.66 eV and dE/dP is 20.5 meV per GPa.", "The least direct gap changes by +1 meV when squeezed and by −3 meV when stretched, so its dE/d ln V is −0.11 eV and its dE/dP is 3.5 meV per GPa. The two sides differ, so that slope is rough.", "A slope of under 1 eV in the volume is within the method's error, so even its sign is unsure."]}, "run_times": {"this_property": ["r²SCAN+rVV10 relaxation in a fixed cell, 7 runs (20 atoms, 84 k-points): from 28 s (4 steps) to 55 s (8 steps) on 16 vCPUs (AMD EPYC), summing to 4.6 min.", "r²SCAN+rVV10 single point with band energies, 3 runs (20 atoms, 18 k-points, bands at 36 k-points): 9 s each on 16 vCPUs (AMD EPYC), summing to 27 s.", "Together these used 80 vCPU-minutes."]}}